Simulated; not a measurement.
{"formula": "Pb2LaSbO6", "space_group": "R-3", "property": "Mössbauer parameters", "of": {"nucleus": "121Sb"}, "method": {"name": "r²SCAN", "program": "dft", "known_error": "In our tests its isomer shifts missed 16 measured ones by 0.5 mm/s on average, and its quadrupole couplings missed 83 measured ones of various elements, three of them Sb's, by 10% in the median."}, "notes": ["The parameters are for atoms at rest. Velocities are for the γ ray of 37.13 keV. The coupling is eQVzz, for the ground level's tabulated quadrupole moment Q of −543 mb (Stone, IAEA, INDC(NDS)-0833, 2021).", "The isomer shift is against InSb, from the density at the nucleus by a straight line that is fitted to the measured shifts of 16 sites. In our tests that line put InSb itself at +0.47 mm/s, and not at zero. How well it ranks similar crystals hasn't been tested.", "Spin–orbit coupling is left out, which can move the gradients at and beside Pb and Sb. In our tests it moved some heavy elements' by next to nothing, and Bi's in Bi₂Se₃ by over half.", "The remaining notes are on the crystal's structure and ground state.", "The gap in r²SCAN is typically 20 to 30% too narrow, by our tests.", "With spin–orbit coupling a gap in r²SCAN is usually too narrow, so it needn't be nearer the real one than the gap without."], "caution": "The crystal's structure or ground state is in some doubt; see the notes after the results.", "values": {"sites": {"Sb": {"isomer_shift_mm_per_s": 7.93, "quadrupole_coupling_mm_per_s": 1.65, "Vzz_1e21_V_per_m2": -3.77, "asymmetry": 0, "Vzz_axis": "along c"}}}, "structure": {"cell": {"a": 6.214, "c": 14.032}, "sites": [["Pb", "6c", 0, 0, 0.2729], ["La", "3a", 0, 0, 0], ["Sb", "3b", 0, 0, 0.5], ["O", "18f", 0.0534, 0.4499, 0.254]], "relaxed_in": "r²SCAN", "starting_structure": "a calculated one, made by putting other elements into a structure from the Materials Project or the Crystallography Open Database and relaxing it with the learned potential PET-OMat"}, "ground_state": {"method": "r²SCAN", "program": "dft", "energy_above_hull_meV_per_atom": 42, "magnetic_order": "none"}, "notes_on_the_results": {"notes": ["By Löwdin's projections, Sb's valence shell holds 1.00 s and 1.80 p electrons, of which the p orbital along the axis of Vzz holds 0.61 electrons, and the two across it 0.60 each on average. These counts move charge from anions to cations, so they compare only between sites with like neighbours, and to about 0.03 electron. In our tests an imbalance of under 0.2 electron followed the gradient poorly. In a few test crystals an s electron was worth about −19 mm/s of shift, and a p electron +1.", "The remaining notes are on the crystal's structure and ground state.", "Another structure of this formula, one built by analogy with a form of Pb₂TmSbO₆, in space group C2/c, lies 8 meV per atom below the crystal."]}, "run_times": {"this_property": ["r²SCAN single point with electric field gradients (10 atoms, 7×7×7 k-mesh): 21 s on 4 vCPUs (Intel Xeon).", "r²SCAN single point (10 atoms, 7×7×7 k-mesh): 27 s on 4 vCPUs (Intel Xeon).", "Together these used 3.2 vCPU-minutes."]}}